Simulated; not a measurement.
{"formula": "NiNb2O6", "space_group": "Pbcn", "property": "pair of antisites", "of": {"defect": "Nb and Ni on each other's sites", "charge": 0}, "method": {"name": "r²SCAN+U (U = 2.4 eV on Ni) supercell, relaxed in a fixed cell", "program": "dft", "known_error": "It wasn't checked against measurement; in our tests larger cells changed it by up to 0.52 eV, and may change it by more where the two atoms aren't neighbours or leave their sites."}, "notes": ["Two nearby atoms of unlike elements, from among Nb and Ni, were exchanged in a ferromagnetic supercell of 144 atoms that repeats every 11.4 Å, and all atoms were relaxed in the fixed cell.", "Only the neutral defect was calculated, though in a crystal with a gap a charged one may cost less.", "The remaining notes are on the crystal's structure and ground state.", "In our tests on oxides of divalent Mn or Ni, the gap in r²SCAN with a U was mostly too narrow, by up to 1.8 eV.", "r²SCAN+U can choose the wrong magnetic order, or give one to a crystal that really has none."], "caution": "Some of these results are doubtful; see the notes after them.", "structure": {"cell": {"a": 14.085, "b": 5.701, "c": 5.021}, "sites": [["Ni", "4c", 0, 0.1546, 0.25], ["Nb", "8d", 0.1589, 0.3173, 0.7456], ["O", "8d", 0.0787, 0.1155, 0.9109], ["O", "8d", 0.0945, 0.3929, 0.4214], ["O", "8d", 0.2442, 0.3763, 0.0751]], "relaxed_in": "r²SCAN+U (U = 2.4 eV on Ni)", "starting_structure": "a measured one from the Crystallography Open Database"}, "values": {"energy_to_exchange_two_nearby_atoms_eV": 1.35}, "ground_state": {"method": "r²SCAN+U", "program": "dft", "energy_above_hull_meV_per_atom": 0, "magnetic_order": "ferromagnetic", "kind_of_order_is_decided_in_this_method": false}, "notes_on_the_results": {"notes": ["The cheapest pair is Nb–Ni (3.50 Å), whose exchange takes 1.35 eV.", "The mean distance to the atoms that were nearest to each site goes from 1.89 to 2.06 Å with Ni on Nb's site (3 O) and from 2.06 to 2.01 Å with Nb on Ni's site (6 O, which end at 1.80 to 2.18 Å).", "The exchanged atoms' moments: Ni +1.7 μB, against +1.7 on its own site. Each is counted in a sphere whose size follows the atom's shortest bond, so part of a change can come from that. The crystal's gap in r²SCAN+U is 3.16 eV, and the swap leaves 1.0 electrons in it, about 0.3 eV above the valence band. Further filled levels lie up to about 0.1 eV above the valence band.", "With a U, electrons can settle in several states. Those beside the swap weren't fully searched, and no start moved an electron between atoms, so a lower state may have been missed.", "A learned potential (PET-OMat) gave DFT its first guesses, and found no other low minimum by pushing the atoms around this pair, leaving aside any in which it goes back. Also relaxed: another Nb–Ni (3.50 Å), 0.23 eV higher; Nb–Ni (3.47 Å), 0.87 eV higher; Nb–Ni (3.75 Å), 1.19 eV higher.", "The remaining notes are on the crystal's structure and ground state.", "The magnetic order is undecided, since the lowest states are too close to rank with confidence.", "The gap depends on the order: in r²SCAN+U and on the same k-points, another state, with opposed spins and no net moment, has a gap that is 0.15 eV wider."]}, "run_times": {"this_property": ["Choice of a supercell, 2 runs: 1 to 2 s each on 16 vCPUs (AMD EPYC).", "The learned potential PET-OMat, relaxations of a supercell with an antisite pair, 2 runs (144 atoms): 1.9 min (1 defect position) and 2.3 min (3 defect positions) on 16 vCPUs (AMD EPYC).", "r²SCAN+U relaxation in a fixed cell, 7 runs (144 atoms, 4 k-points, spin-polarised): from 2.3 min (6 steps) to 5.5 min (7 steps) on 16 vCPUs, summing to 23 min.", "r²SCAN+U single point, 12 runs (spin-polarised): from 30 s (36 atoms, 64 k-points) to 22 min (144 atoms, 16 k-points) on 16 vCPUs, summing to 48 min.", "r²SCAN+U single point, 4 runs (spin-polarised): from 32 s (36 atoms, 16 k-points) to 15 min (144 atoms, 4 k-points) on 4 vCPUs, summing to 27 min.", "Together these used 22 vCPU-hours.", "Its runs, timed or not, include those on the perfect crystal."]}}